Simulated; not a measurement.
{"formula": "Sr2Bi2O5", "space_group": "Pnma", "property": "relaxed structure and ground state", "method": {"name": "MS2", "program": "VASP 6.6.1", "in_general": "The crystal is relaxed with density functional theory in VASP, a plane-wave PAW code, using MS2, a meta-GGA functional, with spin. DFT starts from a learned potential's guess (PET-MAD or PET-OMat) where that lies near the starting structure, and from the starting structure too where the guess goes far. A few collinear magnetic orders are tried wherever a moment survives, and the relaxation keeps the starting symmetry unless such an order lowers it. All this is at 0 K, for perfectly ordered crystals, without zero-point energy, spin–orbit coupling, a Hubbard U or long-range dispersion forces. VASP gives the energies, forces and stresses, and our own optimiser moves the atoms and the cell, with the stress corrected for the finite cutoff. In our tests, runs on one structure settled in states up to 0.17 eV per atom apart, and volumes were up to 8% too small.", "caveats": ["Spin–orbit coupling, which is left out, may narrow this gap. In our tests on 266 insulators with bismuth, pooled over methods from PBE and r²SCAN to hybrids and G₀W₀, it took 0.45 eV off the gap in the median, and up to 1.7.", "It has also been described in Cmcm. This is the ordered structure in its subgroup Pnma."]}, "structure": {"cell": {"a": 14.277, "b": 6.171, "c": 7.666}, "sites": [["Sr", "4c", 0.054, 0.25, 0.1234], ["Sr", "4c", 0.0665, 0.25, 0.6264], ["Bi", "4c", 0.3078, 0.25, 0.3679], ["Bi", "4c", 0.3147, 0.25, 0.8838], ["O", "4c", 0.2562, 0.25, 0.6276], ["O", "8d", 0.0869, 0.5095, 0.3679], ["O", "8d", 0.093, 0.5104, 0.8815]], "relaxed_in": "MS2", "starting_structure": "a calculated one from the Materials Project", "before_relaxation": {"space_group": "Pnma", "cell": {"a": 14.326, "b": 6.208, "c": 7.675}, "sites": [["Sr", "4c", 0.0527, 0.25, 0.123], ["Sr", "4c", 0.0654, 0.25, 0.6266], ["Bi", "4c", 0.3068, 0.25, 0.3675], ["Bi", "4c", 0.314, 0.25, 0.884], ["O", "4c", 0.2551, 0.25, 0.6278], ["O", "8d", 0.0874, 0.5091, 0.3671], ["O", "8d", 0.0938, 0.5101, 0.882]]}}, "values": {"volume_Å3_per_atom": 18.76, "density_g_per_cm3": 6.62, "formation_energy_eV_per_atom": -1.986, "band_gap_eV": 2.3, "least_direct_gap_eV": 2.34, "magnetic_order": "none"}, "notes_on_the_results": {"notes": ["Relaxed Sr₂Bi₂O₅: space group Pnma, 36 atoms in the primitive cell, 18.76 Å³ per atom, 6.62 g/cm³", "Neighbours: Sr1 has 6 O (2 at 2.51, 2 at 2.52 and 2 at 2.57 Å) [distorted SrO₆ trigonal prism]. Sr2 has 7 O (4 at 2.56, 2 at 2.65 and 1 at 2.71 Å). Bi1 and Bi2 have 3 O at 2.05 to 2.13 Å [BiO₃ trigonal pyramid]. O1 has 2 Bi at 2.12 and 2.13 Å (137° apart) and 1 Sr at 2.71 Å. O2 and O3 have 1 Bi at 2.05 Å and 3 Sr at 2.51 to 2.65 Å. The shortest Sr–Bi distance is 3.51 Å, Bi–Bi 3.55 Å and Sr–Sr 3.81 Å.", "Formation energy: −1.986 eV per atom, from fcc Sr (space group Fm-3m), rhombohedral Bi (space group R-3m) and O₂ molecules.", "Magnetism: no moments survive from a start with parallel spins.", "Band gap (MS2): 2.30 eV, indirect, from Γ to a point near k = (0, 0.27, 0). At their nearest, the two edges' k-points lie 0.28 Å⁻¹ apart. The least direct gap is 2.34 eV, at a point near k = (0, 0.2, 0). Spin–orbit coupling, which is left out, may narrow this gap. In our tests on 266 insulators with bismuth, pooled over methods from PBE and r²SCAN to hybrids and G₀W₀, it took 0.45 eV off the gap in the median, and up to 1.7. Here k is in the reciprocal axes of the conventional cell."]}, "run_times": {"this_calculation": ["The learned potential PET-MAD, first guess at the structure, which DFT may not use (36 atoms): 17 s on 4 vCPUs (Intel Xeon).", "VASP, MS2 single point (36 atoms, 8 k-points, spin-polarised, light settings): 33 min on 4 vCPUs (AMD EPYC).", "VASP, MS2 single point (36 atoms, 36 k-points): 17 min on 16 vCPUs (AMD EPYC).", "The learned potential PET-OMat, finite-difference Hessian to precondition DFT's relaxation (36 atoms): 13 s on 4 vCPUs (AMD EPYC).", "VASP, MS2 relaxation (36 atoms, 8 k-points, 5 steps): 23 min on 16 vCPUs (AMD EPYC).", "VASP, MS2 single point with band energies (36 atoms, 18 k-points, bands at 62 k-points): 35 min on 16 vCPUs (AMD EPYC).", "Together these used 22 vCPU-hours."]}}